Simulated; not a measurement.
{"material": "amorphous SiO₂/largely crystalline HfO₂ with an oxide layer of 75% Ta and 25% Al", "family": "dipole layers between amorphous silica and largely crystalline hafnia", "design": {"dopant": "Al", "codopant": "Ta", "share": 75}, "added_cations_1e14_per_cm2": {"Al": 1.81, "Ta": 5.44}, "method": "Learned potentials made this structure. NEP89 quenched the two films, and PET-MAD relaxed them, and then, with every mass set to 25 u, melted the middle of the stack at 5000 K, held it at 3200 K for 4.5 ps, cooled it to 1400 K in 9 ps and then to 100 K, and relaxed it. r²SCAN at 500 eV (PAW, Γ point, dipole correction) then relaxed it for up to 12 steps, towards 0.12 eV/Å. Atoms tagged 0 stayed where the potentials put them, and those tagged 2 moved as one body. The undoped stacks' and crystalline oxides' values were calculated beforehand in the DFT code, with the same PAW files. A threshold shift is the vacuum step of a blank, which is the same stack with a layer of HfO₂, less this stack's.", "check_against_measurements": "This method missed its check: for six elements, differences between mean shifts were 0.32 V off, where 0.25 was allowed and predicting no change gives 0.44. That supports a large change's direction, and not its size. The other quantities are unchecked. Measured with Al alone, in other stacks: +40 mV for each 10¹⁴/cm² (Suarez-Segovia et al., IEEE Electron Device Letters), and +0.12 V for 0.56 nm of its oxide (Zheng et al., IEEE Transactions on Electron Devices, 2022).", "limits": "There is no silicon channel, gate metal or fixed charge, and the layer was put at the interface by hand. The potentials have no explicit long-range electrostatics. PET-MAD's energies favour large dipoles more than r²SCAN's do, so it probably exaggerates differences between layers. The slab's free faces can set its gap. The melt's height is fixed by an assumed volume for each oxide, which the added thickness mostly repeats.", "note": "This is one small glass. Its step scatters from glass to glass by 0.6 to 1.2 V, depending on the layer, so only the mean of many is a prediction. A state's shares are as the DFT code divides it among the atoms, and another division would give other shares.", "zero_of_the_shifts": "The blank only adds HfO₂ to HfO₂, which should shift nothing, yet its vacuum step lies 0.26 ± 0.05 V from that of the stack with no layer, for an unknown cause. So the zero of these shifts is unsure by about that much, and those from the blank were mostly more negative than the measured ones.", "threshold_shift_of_all_cells_V": {"mean": 0.017, "standard_error": 0.079, "cells": 126, "mean_from_the_stack_with_no_layer": 0.278}, "r2SCAN": {"vacuum_step_hafnia_less_silica_eV": -2.045, "slab_gap_eV": 3.863, "highest_filled_state_shares": {"Si": 0.0, "O": 0.95, "Hf": 0.05, "Ta": 0.0, "Al": 0.0}, "lowest_empty_state_shares": {"Si": 0.0, "O": 0.34, "Hf": 0.08, "Ta": 0.58, "Al": 0.0}, "threshold_shift_V": 0.572, "largest_force_left_eV_per_angstrom": 0.063, "dopants": {"Al": {"effective_coordination_number": 3.82, "oxygen_bond_angstrom": 1.771, "share_of_its_oxygens_on_Si": 0.5, "share_of_its_oxygens_on_Hf": 0.17}, "Ta": {"effective_coordination_number": 4.99, "oxygen_bond_angstrom": 1.94, "share_of_its_oxygens_on_Si": 0.16, "share_of_its_oxygens_on_Hf": 0.52}}, "Si_O_Si_bridges": 44, "oxygens_on_one_Si": 8, "O_O_bonds": 0}, "structure_from_the_learned_potentials": {"cell_angstrom": [10.5, 10.5, 29.0], "elements": "Si Si O O O O O Si O O Si O O O Si O O O Si O O Si Si O O O O Si O O O O Si O Si O Si O Si O O O O O Si O Si Si Si O O Si Si O O O O O O Si O O O O O Si O Si Si O Si O O O O Hf O Hf Hf Hf O O O O O O Hf Hf Hf O O O Hf Hf Hf O O O O O Hf O O O O Hf Hf O O Hf O Hf O O O Hf Hf O O O Hf Hf O O Hf O Hf Hf O Hf O Hf O O O O O O O O O O O O O O O Ta Al O O O O Ta O O O Ta O Ta Al O O O O Ta O Ta O O", "tags": "00011101010000001100100100011011000111101101111110000000010110110001011022212212211211211212211211212222111122221212121212111122212211111111222211111111111111111111111111", "positions_angstrom": [[7.484, 8.54, 6.017], [7.099, 0.85, 6.006], [1.597, 6.34, 5.675], [5.473, 0.62, 11.775], [5.233, 4.613, 11.889], [8.246, 0.403, 11.278], [4.735, 9.194, 8.684], [1.937, 9.396, 11.414], [6.748, 2.186, 5.14], [9.847, 2.699, 11.382], [2.865, 2.581, 6.142], [6.34, 3.605, 7.25], [8.898, 7.745, 6.064], [1.711, 3.65, 5.706], [1.023, 4.974, 6.317], [5.766, 0.5, 6.906], [2.613, 5.258, 12.149], [7.786, 4.422, 12.056], [5.43, 6.338, 5.781], [4.28, 2.982, 5.502], [6.706, 2.56, 10.71], [6.027, 9.98, 8.156], [9.657, 0.68, 7.836], [8.868, 6.114, 16.287], [5.428, 6.012, 7.396], [2.886, 7.628, 7.632], [1.308, 4.886, 7.919], [3.71, 4.161, 11.595], [1.35, 6.398, 10.18], [9.919, 5.189, 6.125], [6.619, 0.3, 9.376], [0.047, 6.331, 12.471], [6.574, 5.019, 8.033], [10.076, 2.051, 8.63], [5.82, 3.424, 5.709], [1.51, 2.79, 9.988], [6.774, 0.956, 10.825], [8.001, 2.152, 16.413], [1.523, 6.448, 11.796], [6.456, 7.503, 5.351], [3.71, 1.374, 9.958], [10.002, 4.585, 9.605], [7.07, 8.876, 7.565], [1.949, 7.98, 12.24], [6.573, 4.152, 11.068], [6.549, 4.896, 9.627], [8.222, 5.465, 14.941], [3.931, 1.161, 11.562], [9.426, 9.909, 10.678], [3.097, 2.569, 7.742], [2.08, 8.963, 5.546], [1.762, 10.338, 6.376], [2.645, 7.499, 6.027], [8.332, 1.097, 7.026], [2.472, 10.2, 7.82], [7.482, 9.965, 5.206], [10.321, 6.966, 8.076], [2.51, 8.9, 9.999], [4.007, 6.961, 5.338], [0.476, 5.753, 9.006], [2.926, 10.497, 12.094], [2.395, 1.121, 5.622], [9.477, 10.074, 9.049], [3.676, 4.012, 9.961], [0.201, 0.15, 6.706], [9.241, 6.435, 6.954], [7.943, 5.784, 7.646], [10.414, 3.015, 9.917], [3.154, 8.936, 8.554], [9.082, 8.428, 11.281], [2.968, 2.688, 9.328], [5.884, 4.93, 5.053], [5.648, 4.166, 21.93], [5.65, 7.667, 21.924], [8.176, 0.673, 22.124], [0.201, 7.614, 19.893], [8.173, 7.671, 22.121], [4.392, 0.667, 23.508], [5.537, 0.743, 19.789], [9.641, 4.169, 23.52], [2.922, 7.664, 22.115], [9.461, 7.675, 18.134], [4.288, 5.874, 19.894], [0.401, 0.68, 21.926], [4.199, 9.689, 19.595], [1.599, 9.393, 20.127], [4.393, 4.165, 23.513], [8.272, 2.292, 18.438], [0.227, 7.473, 16.459], [5.682, 2.419, 23.887], [1.569, 2.381, 20.33], [0.397, 4.167, 21.936], [9.642, 7.67, 23.508], [8.161, 5.944, 18.445], [0.165, 4.201, 19.83], [3.242, 2.413, 23.942], [9.521, 9.447, 19.976], [9.62, 2.313, 19.993], [0.433, 9.422, 23.87], [5.939, 0.405, 15.111], [1.81, 9.418, 22.403], [0.4, 7.666, 21.926], [2.926, 0.67, 22.117], [3.243, 9.415, 23.928], [1.448, 5.898, 20.323], [0.275, 0.622, 19.8], [5.46, 4.249, 19.829], [9.468, 5.959, 19.996], [8.492, 5.925, 23.941], [9.645, 0.671, 23.511], [5.652, 0.677, 21.928], [1.806, 2.417, 22.416], [4.186, 5.77, 16.345], [5.681, 9.418, 23.875], [1.197, 9.317, 16.843], [7.058, 5.919, 22.413], [2.9, 2.516, 18.805], [8.173, 4.17, 22.133], [1.503, 6.049, 16.432], [3.243, 5.92, 23.939], [5.388, 7.631, 19.764], [7.06, 9.422, 22.412], [1.649, 4.106, 18.429], [6.752, 4.884, 15.282], [8.059, 9.344, 18.512], [6.866, 2.546, 20.103], [4.39, 7.664, 23.503], [1.805, 5.914, 22.415], [8.494, 9.42, 23.939], [2.819, 5.82, 17.952], [0.432, 5.922, 23.887], [7.058, 2.421, 22.418], [3.926, 7.632, 18.268], [3.84, 9.715, 16.818], [6.706, 9.388, 20.26], [4.65, 2.84, 15.671], [6.825, 5.879, 20.214], [6.603, 4.46, 17.998], [6.853, 7.642, 18.349], [9.184, 4.149, 18.32], [8.494, 2.42, 23.947], [5.681, 5.918, 23.88], [0.434, 2.417, 23.89], [2.922, 4.166, 22.13], [2.518, 1.054, 15.568], [1.547, 7.53, 18.385], [9.945, 0.26, 15.234], [5.345, 4.377, 16.445], [8.844, 3.22, 12.694], [8.048, 6.575, 13.77], [4.302, 2.459, 20.211], [7.038, 0.605, 18.453], [10.396, 8.036, 14.563], [9.317, 7.738, 13.088], [8.174, 9.343, 13.682], [0.268, 2.582, 16.16], [7.989, 9.546, 16.468], [4.372, 0.893, 16.073], [0.461, 10.103, 11.268], [2.759, 9.157, 18.305], [9.233, 2.722, 15.328], [9.733, 0.692, 17.999], [8.532, 1.884, 13.867], [1.851, 0.793, 18.284], [3.58, 2.629, 12.227], [0.764, 0.775, 16.398], [9.17, 4.236, 14.365], [7.913, 0.126, 14.972], [4.543, 1.416, 17.906], [4.144, 4.036, 18.123]]}, "structure_after_r2SCAN": {"cell_angstrom": [10.5, 10.5, 29.0], "elements": "Si Si O O O O O Si O O Si O O O Si O O O Si O O Si Si O O O O Si O O O O Si O Si O Si O Si O O O O O Si O Si Si Si O O Si Si O O O O O O Si O O O O O Si O Si Si O Si O O O O Hf O Hf Hf Hf O O O O O O Hf Hf Hf O O O Hf Hf Hf O O O O O Hf O O O O Hf Hf O O Hf O Hf O O O Hf Hf O O O Hf Hf O O Hf O Hf Hf O Hf O Hf O O O O O O O O O O O O O O O Ta Al O O O O Ta O O O Ta O Ta Al O O O O Ta O Ta O O", "tags": "00011101010000001100100100011011000111101101111110000000010110110001011022212212211211211212211211212222111122221212121212111122212211111111222211111111111111111111111111", "positions_angstrom": [[7.484, 8.54, 6.017], [7.099, 0.85, 6.006], [1.597, 6.34, 5.675], [5.5, 0.598, 11.766], [5.338, 4.556, 11.902], [8.26, 0.308, 11.279], [4.735, 9.194, 8.684], [1.96, 9.39, 11.413], [6.748, 2.186, 5.14], [9.917, 2.62, 11.329], [2.865, 2.581, 6.142], [6.34, 3.605, 7.25], [8.898, 7.745, 6.064], [1.711, 3.65, 5.706], [1.023, 4.974, 6.317], [5.766, 0.5, 6.906], [2.752, 5.26, 12.103], [7.892, 4.372, 12.048], [5.43, 6.338, 5.781], [4.28, 2.982, 5.502], [6.791, 2.519, 10.716], [6.027, 9.98, 8.156], [9.657, 0.68, 7.836], [9.183, 5.986, 16.176], [5.428, 6.012, 7.396], [2.886, 7.628, 7.632], [1.308, 4.886, 7.919], [3.818, 4.128, 11.577], [1.438, 6.381, 10.128], [9.919, 5.189, 6.125], [6.638, 0.295, 9.366], [0.172, 6.17, 12.402], [6.574, 5.019, 8.033], [10.076, 2.051, 8.63], [5.82, 3.424, 5.709], [1.558, 2.834, 9.965], [6.811, 0.916, 10.822], [8.36, 2.07, 16.329], [1.631, 6.4, 11.735], [6.456, 7.503, 5.351], [3.715, 1.341, 9.951], [10.028, 4.592, 9.624], [7.07, 8.876, 7.565], [1.946, 7.955, 12.216], [6.67, 4.111, 11.063], [6.599, 4.866, 9.629], [8.515, 5.372, 14.83], [3.96, 1.134, 11.548], [9.466, 9.864, 10.66], [3.097, 2.569, 7.742], [2.08, 8.963, 5.546], [1.762, 10.338, 6.376], [2.645, 7.499, 6.027], [8.332, 1.097, 7.026], [2.472, 10.2, 7.82], [7.482, 9.965, 5.206], [10.321, 6.966, 8.076], [2.52, 8.895, 10.001], [4.007, 6.961, 5.338], [0.488, 5.758, 8.999], [2.958, 10.474, 12.103], [2.395, 1.121, 5.622], [9.505, 10.067, 9.041], [3.784, 3.97, 9.948], [0.201, 0.15, 6.706], [9.241, 6.435, 6.954], [7.943, 5.784, 7.646], [10.461, 3.018, 9.883], [3.154, 8.936, 8.554], [9.204, 8.336, 11.186], [3.013, 2.678, 9.323], [5.884, 4.93, 5.053], [6.058, 4.036, 21.78], [6.06, 7.537, 21.773], [8.585, 0.543, 21.974], [0.584, 7.483, 19.747], [8.582, 7.541, 21.971], [4.801, 0.537, 23.357], [5.919, 0.609, 19.644], [10.051, 4.039, 23.369], [3.331, 7.534, 21.964], [9.812, 7.546, 18.009], [4.701, 5.761, 19.794], [0.81, 0.55, 21.776], [4.618, 9.512, 19.42], [2.011, 9.25, 19.963], [4.802, 4.035, 23.362], [8.661, 2.168, 18.336], [0.542, 7.363, 16.314], [6.091, 2.289, 23.737], [1.975, 2.254, 20.182], [0.807, 4.037, 21.786], [10.051, 7.54, 23.358], [8.52, 5.812, 18.332], [0.552, 4.081, 19.69], [3.652, 2.283, 23.792], [9.927, 9.332, 19.822], [10.023, 2.178, 19.872], [0.843, 9.292, 23.72], [6.285, 0.286, 14.991], [2.219, 9.288, 22.253], [0.809, 7.536, 21.775], [3.335, 0.54, 21.966], [3.652, 9.285, 23.778], [1.846, 5.772, 20.168], [0.685, 0.499, 19.648], [5.839, 4.138, 19.692], [9.865, 5.84, 19.865], [8.901, 5.795, 23.79], [10.054, 0.541, 23.36], [6.062, 0.547, 21.778], [2.215, 2.287, 22.266], [4.501, 5.614, 16.155], [6.09, 9.288, 23.724], [1.539, 9.195, 16.711], [7.467, 5.789, 22.262], [3.288, 2.389, 18.661], [8.582, 4.04, 21.983], [1.807, 5.924, 16.241], [3.652, 5.79, 23.788], [5.736, 7.526, 19.616], [7.47, 9.292, 22.261], [2.011, 3.967, 18.269], [7.066, 4.746, 15.146], [8.429, 9.202, 18.384], [7.254, 2.428, 19.965], [4.8, 7.534, 23.352], [2.215, 5.784, 22.265], [8.904, 9.29, 23.789], [3.135, 5.679, 17.725], [0.841, 5.792, 23.736], [7.467, 2.291, 22.268], [4.265, 7.46, 18.113], [4.196, 9.564, 16.668], [7.101, 9.259, 20.125], [4.989, 2.692, 15.554], [7.242, 5.73, 20.079], [6.954, 4.366, 17.856], [7.208, 7.515, 18.218], [9.557, 4.027, 18.212], [8.903, 2.29, 23.796], [6.091, 5.788, 23.729], [0.843, 2.287, 23.739], [3.331, 4.036, 21.98], [2.862, 0.918, 15.429], [1.89, 7.379, 18.204], [10.281, 0.171, 15.092], [5.676, 4.238, 16.312], [8.978, 3.176, 12.645], [8.26, 6.516, 13.71], [4.69, 2.322, 20.064], [7.44, 0.483, 18.348], [10.634, 7.935, 14.455], [9.529, 7.649, 12.984], [8.447, 9.266, 13.582], [0.625, 2.478, 16.015], [8.361, 9.457, 16.364], [4.709, 0.75, 15.932], [0.485, 10.094, 11.287], [3.115, 8.999, 18.136], [9.574, 2.633, 15.221], [10.146, 0.596, 17.854], [8.776, 1.803, 13.802], [2.244, 0.663, 18.14], [3.637, 2.606, 12.216], [1.103, 0.672, 16.253], [9.459, 4.149, 14.244], [8.241, 0.047, 14.864], [4.917, 1.258, 17.768], [4.507, 3.92, 17.994]]}, "run_times": ["melt and quench of 2 cells with the learned potential PET-MAD, 64 runs (170 atoms): 2,696 to 5,265 s each on 4 vCPUs (AMD EPYC, Intel Xeon).", "r²SCAN relaxation, 128 runs (170 atoms): 122 to 1,030 s each on 16 vCPUs (AMD EPYC, Intel Xeon).", "HSE06 single point, 4 runs (170 atoms): 577 to 1,175 s each on 16 vCPUs (Intel Xeon)."]}